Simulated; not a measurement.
{"formula": "Tl4Si5O12", "space_group": "C2/c", "property": "band gap", "method": {"name": "HSE06, without phonons or spin–orbit coupling, but for the values that name the coupling", "program": "dft", "known_error": "In our tests on crystals other than halides to which it gave 4 to 6 eV, HSE06 missed 14 measured band gaps by 0.4 eV on average, nearly always too narrow, and 28 edges of absorption by as much, either way."}, "notes": ["HSE06's band edges were sought on its k-mesh, at points where the ground state's bands lie at or near their edges, and where its own levels pointed to a narrower gap. So a place that symmetry doesn't fix is usually taken from those bands, and is only rough.", "The change that spin–orbit coupling makes to the gap is from HSE06 made self-consistent with it.", "HSE06's band edges weren't searched for again with the coupling, so its gap with that may really be narrower.", "Coordinates of k are in the reciprocal axes of the conventional cell."], "caution": "The crystal's structure or ground state is in some doubt; see the notes after the results.", "structure": {"cell": {"a": 9.233, "b": 11.665, "c": 13.212, "beta": 94.71}, "sites": [["Tl", "8f", 0.1018, 0.0297, 0.3771], ["Tl", "8f", 0.1683, 0.202, 0.6307], ["Si", "4e", 0, 0.4899, 0.25], ["Si", "8f", 0.0574, 0.3048, 0.0814], ["Si", "8f", 0.2261, 0.3926, 0.8974], ["O", "8f", 0.0512, 0.4127, 0.1588], ["O", "8f", 0.0936, 0.238, 0.4377], ["O", "8f", 0.1061, 0.3557, 0.9748], ["O", "8f", 0.1352, 0.4304, 0.7911], ["O", "8f", 0.1652, 0.0093, 0.0592], ["O", "8f", 0.1865, 0.2226, 0.1327]], "relaxed_in": "r²SCAN", "starting_structure": "a measured one from the Crystallography Open Database"}, "values": {"band_gap_eV": 4.14, "gap_type": "indirect, but nearly direct", "valence_top_at": "near k = (0, 0.35, 0)", "conduction_bottom_at": "Γ", "least_direct_gap_eV": 4.16, "least_direct_gap_at": "Γ", "band_gap_with_spin_orbit_eV": 4.01, "least_direct_gap_with_spin_orbit_eV": 4.03}, "ground_state": {"method": "r²SCAN", "program": "dft", "energy_above_hull_meV_per_atom": 0, "band_gap_eV": 3.58, "band_gap_with_spin_orbit_eV": 3.44, "magnetic_order": "none"}, "notes_on_the_results": {"notes": ["At their nearest, the two edges' k-points lie 0.19 Å⁻¹ apart.", "The remaining notes are on the crystal's structure and ground state.", "The ground state's band edges weren't searched for again with spin–orbit coupling, so its gap with that may be too wide."]}, "run_times": {"this_property": ["HSE06 single point with band energies (42 atoms, 8 k-points, bands at 5 k-points): 35 s on 32 vCPUs (AMD EPYC).", "HSE06 single point with band energies (42 atoms, 9 k-points, bands at 1 k-point): 43 s on 16 vCPUs (Intel Xeon).", "HSE06+SOC single point with band energies (42 atoms, 9 k-points, bands at 1 k-point): 1.9 min on 32 vCPUs (AMD EPYC).", "Together these used 90 vCPU-minutes."]}}